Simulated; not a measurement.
{"series": "The ions of ZrCpₙCl, in the gas", "what_changes": "the number of Cp ligands, n", "about": "These values are gathered from the members' own records, and the series may have further members that aren't given here. A pair of members is compared in the methods that have both. The methods disagree on it if two put it in opposite orders, each by more than any stated margin, and it's otherwise too close to tell if one is within that margin. Signs are counted likewise. A percentage is null where the mean size is within the margin. Agreement between methods doesn't show that they're right.", "quantities": [{"quantity": "the vertical ionisation energy, in eV", "methods_and_checks": ["Single points in PySCF, in a triple-zeta basis with diffuse functions (quadruple zeta for CCSD(T)), on ωB97X-D3(BJ) structures, with a shared spin–orbit shift and, unless the value is vertical, zero-point energy. A member may never have been made. The check that follows covers only the members that are marked as within it. On 24 measured vertical ionisation energies of transition metals' compounds (d⁰ and d¹⁰ halides and oxides, metallocenes and two carbonyls), ωB97M-V is off by a mean of 0.22 eV (2.3%), which passes the limit of 5% that was set beforehand, as do its trends."], "members": [{"member": "ZrCl", "note": "It's within the check. The doublet of ZrCl lies too close to its quartet to be sure of its spin.", "ωB97M-V": 6.63, "PBE0-D3(BJ)": 6.76, "r²SCAN-D4": 6.79, "B2GP-PLYP-D3(BJ)": 6.58, "CCSD(T)": 6.61}, {"member": "ZrCpCl", "ωB97M-V": 6.23, "PBE0-D3(BJ)": 6.35, "r²SCAN-D4": 6.45, "B2GP-PLYP-D3(BJ)": 6.34, "CCSD(T)": 6.42}, {"member": "ZrCp2Cl", "ωB97M-V": 6.11, "PBE0-D3(BJ)": 6.1, "r²SCAN-D4": 6.14, "B2GP-PLYP-D3(BJ)": 6.04}], "agreement": {"margin": 0.05, "all methods": {"on_each_member's_sign": {"agree": 3, "disagree": 0}, "on_each_pair's_order": {"agree": 3, "disagree": 0}}, "PBE0-D3(BJ) against ωB97M-V": {"on_each_member's_sign": {"agree": 3, "disagree": 0}, "on_each_pair's_order": {"agree": 3, "disagree": 0}, "mean_difference": 0.08, "mean_absolute_difference_as_percent_of_the_mean_size": 1.4, "mean_absolute_difference_in_changes_between_members_as_percent_of_their_mean_size": 26.9}, "r²SCAN-D4 against ωB97M-V": {"on_each_member's_sign": {"agree": 3, "disagree": 0}, "on_each_pair's_order": {"agree": 3, "disagree": 0}, "mean_difference": 0.137, "mean_absolute_difference_as_percent_of_the_mean_size": 2.2, "mean_absolute_difference_in_changes_between_members_as_percent_of_their_mean_size": 36.5}, "B2GP-PLYP-D3(BJ) against ωB97M-V": {"on_each_member's_sign": {"agree": 3, "disagree": 0}, "on_each_pair's_order": {"agree": 3, "disagree": 0}, "mean_difference": -0.00333, "mean_absolute_difference_as_percent_of_the_mean_size": 1.2, "mean_absolute_difference_in_changes_between_members_as_percent_of_their_mean_size": 34.6}, "CCSD(T) against ωB97M-V": {"on_each_member's_sign": {"agree": 2, "disagree": 0}, "on_each_pair's_order": {"agree": 1, "disagree": 0}, "mean_difference": 0.085, "mean_absolute_difference_as_percent_of_the_mean_size": 1.6, "mean_absolute_difference_in_changes_between_members_as_percent_of_their_mean_size": 52.5}}}, {"quantity": "the adiabatic ionisation energy, in eV", "methods_and_checks": ["Single points in PySCF, in a triple-zeta basis with diffuse functions (quadruple zeta for CCSD(T)), on ωB97X-D3(BJ) structures, with a shared spin–orbit shift and, unless the value is vertical, zero-point energy. A member may never have been made. Each ion has the lowest form that any start reached. Other isomers weren't searched for, and may lie lower. The check that follows covers only the members that are marked as within it. On 23 measured adiabatic ionisation energies of transition metals' compounds (small oxides, carbonyls, Cp compounds and three monofluorides), ωB97M-V is off by a mean of 0.22 eV (2.9%), which passes the limit of 5% that was set beforehand, as do its trends."], "members": [{"member": "ZrCl", "note": "The doublet of ZrCl lies too close to its quartet to be sure of its spin.", "ωB97M-V": 6.52, "PBE0-D3(BJ)": 6.62, "r²SCAN-D4": 6.67, "B2GP-PLYP-D3(BJ)": 6.46, "CCSD(T)": 6.48}, {"member": "ZrCpCl", "ωB97M-V": 6.21, "PBE0-D3(BJ)": 6.31, "r²SCAN-D4": 6.42, "B2GP-PLYP-D3(BJ)": 6.32, "CCSD(T)": 6.39}, {"member": "ZrCp2Cl", "ωB97M-V": 6.11, "PBE0-D3(BJ)": 6.09, "r²SCAN-D4": 6.14, "B2GP-PLYP-D3(BJ)": 6.04}], "agreement": {"margin": 0.05, "all methods": {"on_each_member's_sign": {"agree": 3, "disagree": 0}, "on_each_pair's_order": {"agree": 3, "disagree": 0}}, "PBE0-D3(BJ) against ωB97M-V": {"on_each_member's_sign": {"agree": 3, "disagree": 0}, "on_each_pair's_order": {"agree": 3, "disagree": 0}, "mean_difference": 0.06, "mean_absolute_difference_as_percent_of_the_mean_size": 1.2, "mean_absolute_difference_in_changes_between_members_as_percent_of_their_mean_size": 29.3}, "r²SCAN-D4 against ωB97M-V": {"on_each_member's_sign": {"agree": 3, "disagree": 0}, "on_each_pair's_order": {"agree": 3, "disagree": 0}, "mean_difference": 0.13, "mean_absolute_difference_as_percent_of_the_mean_size": 2.1, "mean_absolute_difference_in_changes_between_members_as_percent_of_their_mean_size": 43.9}, "B2GP-PLYP-D3(BJ) against ωB97M-V": {"on_each_member's_sign": {"agree": 3, "disagree": 0}, "on_each_pair's_order": {"agree": 3, "disagree": 0}, "mean_difference": -0.00667, "mean_absolute_difference_as_percent_of_the_mean_size": 1.3, "mean_absolute_difference_in_changes_between_members_as_percent_of_their_mean_size": 43.9}, "CCSD(T) against ωB97M-V": {"on_each_member's_sign": {"agree": 2, "disagree": 0}, "on_each_pair's_order": {"agree": 1, "disagree": 0}, "mean_difference": 0.07, "mean_absolute_difference_as_percent_of_the_mean_size": 1.7, "mean_absolute_difference_in_changes_between_members_as_percent_of_their_mean_size": 71.0}}}, {"quantity": "the adiabatic electron affinity, in eV", "methods_and_checks": ["Single points in PySCF, in a triple-zeta basis with diffuse functions (quadruple zeta for CCSD(T)), on ωB97X-D3(BJ) structures, with a shared spin–orbit shift and, unless the value is vertical, zero-point energy. A member may never have been made. Each ion has the lowest form that any start reached. Other isomers weren't searched for, and may lie lower. The check that follows covers only the members that are marked as within it. On 36 measured adiabatic electron affinities of transition metals' compounds (mostly oxides and carbonyls, with only two halides), ωB97M-V is off by a mean of 0.20 eV (9.8%), which passes the limit of 12% that was set beforehand, as do its trends."], "members": [{"member": "ZrCl", "note": "The doublet of ZrCl lies too close to its quartet to be sure of its spin. In the reference determinant of B2GP-PLYP-D3(BJ), ZrCl⁻ is a mixture of spins (⟨S²⟩ is 2.22, against 2.00 for a pure triplet), which makes B2GP-PLYP-D3(BJ) less sure.", "ωB97M-V": 1.13, "PBE0-D3(BJ)": 0.95, "r²SCAN-D4": 0.9, "B2GP-PLYP-D3(BJ)": 1.08, "CCSD(T)": 1.3}, {"member": "ZrCpCl", "note": "The methods disagree on the spin of ZrCpCl⁻: the doublet is lower in ωB97M-V, by up to 0.03 eV. The relaxed ZrCpCl⁻ is taken as the quartet in every method.", "ωB97M-V": 0.68, "PBE0-D3(BJ)": 0.85, "r²SCAN-D4": 0.9, "B2GP-PLYP-D3(BJ)": 0.71, "CCSD(T)": 0.79}, {"member": "ZrCp2Cl", "note": "The methods disagree on the spin of ZrCp2Cl⁻: the triplet is lower in PBE0-D3(BJ) and r²SCAN-D4, by up to 0.03 eV. The relaxed ZrCp2Cl⁻ is taken as the singlet in every method.", "ωB97M-V": 0.48, "PBE0-D3(BJ)": 0.45, "r²SCAN-D4": 0.48, "B2GP-PLYP-D3(BJ)": 0.55}], "agreement": {"margin": 0.05, "all methods": {"on_each_member's_sign": {"agree": 3, "disagree": 0}, "on_each_pair's_order": {"agree": 2, "disagree": 0, "too_close_to_tell": 1}}, "PBE0-D3(BJ) against ωB97M-V": {"on_each_member's_sign": {"agree": 3, "disagree": 0}, "on_each_pair's_order": {"agree": 3, "disagree": 0}, "mean_difference": -0.0133, "mean_absolute_difference_as_percent_of_the_mean_size": 16.6, "mean_absolute_difference_in_changes_between_members_as_percent_of_their_mean_size": 53.8}, "r²SCAN-D4 against ωB97M-V": {"on_each_member's_sign": {"agree": 3, "disagree": 0}, "on_each_pair's_order": {"agree": 2, "disagree": 0, "too_close_to_tell": 1}, "mean_difference": -0.00333, "mean_absolute_difference_as_percent_of_the_mean_size": 19.7, "mean_absolute_difference_in_changes_between_members_as_percent_of_their_mean_size": 69.2}, "B2GP-PLYP-D3(BJ) against ωB97M-V": {"on_each_member's_sign": {"agree": 3, "disagree": 0}, "on_each_pair's_order": {"agree": 3, "disagree": 0}, "mean_difference": 0.0167, "mean_absolute_difference_as_percent_of_the_mean_size": 6.6, "mean_absolute_difference_in_changes_between_members_as_percent_of_their_mean_size": 18.5}, "CCSD(T) against ωB97M-V": {"on_each_member's_sign": {"agree": 2, "disagree": 0}, "on_each_pair's_order": {"agree": 1, "disagree": 0}, "mean_difference": 0.14, "mean_absolute_difference_as_percent_of_the_mean_size": 15.5, "mean_absolute_difference_in_changes_between_members_as_percent_of_their_mean_size": 13.3}}}, {"quantity": "the peak of the total cross section for ionisation by electrons, in Å²", "methods_and_checks": ["The binary-encounter-Bethe (BEB) model, on PySCF's Hartree–Fock orbitals with its threshold moved to DFT's ionisation energy, or on G₀W₀'s levels from ωB97X-D3(BJ). Both have core potentials beyond Ne. On 1 measured peak cross section of a transition metal's compound, BEB on Hartree–Fock's levels is off by 0.30 Å² (2.0%), but that is too few to judge."], "members": [{"member": "ZrCl", "note": "The doublet of ZrCl lies too close to its quartet to be sure of its spin.", "BEB on Hartree–Fock's levels": 10.3, "BEB on G₀W₀'s levels": 10.7}, {"member": "ZrCpCl", "BEB on Hartree–Fock's levels": 18.8, "BEB on G₀W₀'s levels": 21.3}, {"member": "ZrCp2Cl", "BEB on Hartree–Fock's levels": 29.1, "BEB on G₀W₀'s levels": 33.1}], "agreement": {"BEB on G₀W₀'s levels against BEB on Hartree–Fock's levels": {"on_each_member's_sign": {"agree": 3, "disagree": 0}, "on_each_pair's_order": {"agree": 3, "disagree": 0}, "mean_difference": 2.3, "mean_absolute_difference_as_percent_of_the_mean_size": 11.9, "mean_absolute_difference_in_changes_between_members_as_percent_of_their_mean_size": 19.1}}}, {"quantity": "the mean static electronic polarisability, in Å³", "methods_and_checks": ["ωB97M-V without its VV10 term, in PySCF, with all electrons in x2c-TZVPPall and diffuse functions. The polarisability is the electronic part alone, from the dipole in small static fields. The check that follows covers only the members that are marked as within it. On 16 measured polarisabilities (of hydrides, halides, three metallocenes and OsO4), ωB97M-V is off by a mean of 0.31 Å³ (3.6%), which passes the limit of 6% that was set beforehand, as do its trends."], "members": [{"member": "ZrCl", "note": "The doublet of ZrCl lies too close to its quartet to be sure of its spin.", "ωB97M-V": 17.8}, {"member": "ZrCpCl", "ωB97M-V": 17.8}, {"member": "ZrCp2Cl", "ωB97M-V": 22.9}]}]}